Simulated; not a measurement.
{"step": "NH2* + NH* → NH3* + N*", "face": "Mo(321)", "about": "Part of a network of reactions for the thermal atomic layer deposition of Mo on itself. The slab was cut from the crystal at rev-vdW-DF2's lattice (a = 3.149 Å), and is 8.2 Å thick, with its lowest 45% of atoms held. It has narrow (110) terraces, between close-packed steps. In rev-vdW-DF2's tests of this slab with Cl, CO and an adatom, a finer k-mesh than the energies' moved an energy of adsorption by up to 0.02 eV (0.9%), a wider cell (where the site was the same) by 0.010 eV (0.5%), and more held layers by 0.007 eV (0.4%), where the percentages are of those energies' mean size.", "method": "Plane-wave PAW DFT in our DFT code. rev-vdW-DF2 made the structures and vibrations, from starts that learned potentials proposed, and r²SCAN+rVV10, optB88-vdW and RPBE are single points on those structures. optB88-vdW is close kin to rev-vdW-DF2, so their agreement shows little, and RPBE has no dispersion, so it binds large fragments too weakly. A star marks what is adsorbed. Each fragment is alone in its cell on a clean face, where a film that grows is crowded and rough. Energies are electronic, with no zero-point energy unless they say so. The slab is Mo66, with its lowest 30 atoms held, in a cell of 1.11 nm² by 25 Å, with a dipole correction. Its k-mesh is 2×2 shifted for structures and 3×3 for energies, which are extrapolated from a Gaussian smearing of 0.2 eV. Each energy had a search for lower electronic states. rev-vdW-DF2's also tested for a magnet, and the other methods have spin only where it found one. Wavenumbers are with the slab held still, so by the reduced mass the stretch of a bond to one of its atoms is too low, by up to about half where that atom is much the lighter. Reactants and products are each at their lowest found, and apart, from runs that aren't among those timed here. Atoms count as bonded within 1.22 times the sum of their covalent radii plus 0.1 Å, and hollows of different stacking aren't told apart.", "search": "The learned potential PET-MAD began 18 scans and 40 guesses with the bonds half made, and refined the lowest, which it also tried at 24 other places. Another learned potential climbed from 32 copies of the lowest tops. DFT tried 3 of the lowest paths, and a lower one may exist. Moves between sites and conformers are taken to be faster than the step. One calculator jumped between all these structures, which is the likely cause of any warning on its trajectory's energy.", "known_errors": ["Against 15 barriers of small molecules on Ru, Rh, Ir and NiAl, derived from measurements (three are those of functionals that match molecular beams, one of them RPBE), the mean absolute error was 0.41 eV (46% of the mean size) in rev-vdW-DF2, 0.50 (55%) in r²SCAN+rVV10, 0.35 (39%) in optB88-vdW and 0.16 (18%) in RPBE. On average rev-vdW-DF2 put the 7 from the gas 0.56 eV (77%) too low, the 5 splittings on the surface 0.29 eV (31%) too low and the 3 recombinations 0.28 eV (22%) too high. In rev-vdW-DF2, 29 differences between them of over 0.2 eV (0.87 on average) were 58% off, and 86% had the right sign. So rev-vdW-DF2 missed our pass mark (0.2 eV and 25%, with differences under 50% off and 85% right in sign). RPBE met it. Trends between faces are barely tested. No measured case had a halogen, a precursor or a large ligand, or was on Mo or a silicide.", "A random 162 steps were searched again on PET-MAD alone, about three times as hard and from another seed. In rev-vdW-DF2 its top was over 0.1 eV lower (about 14% of a typical barrier) in 24, and that much higher in 11. Only 10 of the lower ones were converged saddles that lead to the products, and those were at most 0.5 eV lower.", "As a test of the program alone, VASP made r²SCAN+rVV10 single points on the same structures for 1099 steps of smaller fragments without spin. Its barriers differed from our DFT code's by a mean 0.004 eV (0.6% of their mean size), and by at most 0.03."], "outcome": "The top is a saddle that was converged on DFT's forces, with a negative curvature along its mode. DFT relaxations from its two sides gave the structures before and after it. Those could stop at 0.05 eV/Å, so either may be a shelf and no true minimum.", "top_above_the_reactants_eV": {"rev-vdW-DF2": 1.48, "r²SCAN+rVV10": 1.67, "optB88-vdW": 1.5, "RPBE": 1.59, "range": "0.19 eV, 12% of their mean size (0.19 eV without RPBE)"}, "reaction_energy_eV": {"rev-vdW-DF2": 1.04, "r²SCAN+rVV10": 1.16, "optB88-vdW": 1.04, "RPBE": 0.95, "range": "0.21 eV, 20% of their mean size (0.12 eV without RPBE)", "signs": "agree"}, "rates": {"about": "By transition-state theory, at kT/h over the highest in free energy of the top and the two sides, with no tunnelling, diffusion or count of equivalent paths. Where two fragments meet, a constant is per site, and is to be multiplied by both coverages. The adsorbate's atoms vibrate harmonically on a rigid slab, with imaginary modes and those under 50 cm⁻¹ raised to that, which understates the entropy of what is loosely bound.", "°C": [200, 300, 400], "forward": {"rev-vdW-DF2_zero_point_change_to_the_top_eV": -0.12, "rev-vdW-DF2_prefactor_over_the_top_at_300_°C_per_s": "8.2e+12", "log10_rate_constant_per_s": {"rev-vdW-DF2": [-1.6, 0.9, 2.7], "r²SCAN+rVV10": [-3.7, -0.7, 1.3], "optB88-vdW": [-1.8, 0.8, 2.6], "RPBE": [-2.8, 0.0, 1.9], "range": [2.1, 1.6, 1.4], "range_without_RPBE": [2.1, 1.6, 1.4]}}, "backward": {"rev-vdW-DF2_zero_point_change_to_the_top_eV": -0.15, "rev-vdW-DF2_prefactor_over_the_top_at_300_°C_per_s": "6.6e+11", "log10_rate_constant_per_s": {"rev-vdW-DF2": [8.8, 9.3, 9.7], "r²SCAN+rVV10": [8.0, 8.6, 9.1], "optB88-vdW": [8.6, 9.1, 9.5], "RPBE": [6.7, 7.6, 8.2], "range": [2.1, 1.7, 1.5], "range_without_RPBE": [0.8, 0.7, 0.6]}}}, "in_rev-vdW-DF2": {"apart": {"NH2*": "N to 2 Mo", "NH*": "N to 3 Mo", "NH3*": "N to 1 Mo", "N*": "N to 3 Mo"}, "along_the_path": {"before": {"eV_against_the_top_on_the_structures_mesh": -1.33, "parting_N4–H5_Å": 1.02, "forming_N1–H5_Å": 3.8, "bonded": "N to 2 Mo; N to 3 Mo"}, "top": {"eV_against_the_top_on_the_structures_mesh": 0.0, "parting_N4–H5_Å": 1.26, "forming_N1–H5_Å": 1.36, "bonded": "N to 1 Mo; N to 3 Mo"}, "after": {"eV_against_the_top_on_the_structures_mesh": -0.39, "parting_N4–H5_Å": 2.1, "forming_N1–H5_Å": 1.04, "bonded": "N to 1 Mo; N to 3 Mo"}}, "at_the_top": {"bonds_to_the_slab_Å": {"N1–Mo(s)": [2.13], "N4–Mo(s)": [2.01, 2.05, 2.1]}, "own_bonds_Å": {"N1–H2": 1.03, "N1–H3": 1.02, "N4–H5": 1.26}, "bader_charge_e": -1.29, "bader_charges_e": {"N1": -1.16, "H2": 0.35, "H3": 0.35, "N4": -1.3, "H5": 0.47}, "work_function_eV": {"clean": 4.45, "with_it": 4.1}, "d_band_centre_of_the_bonded_atoms_when_clean_eV": -0.2, "largest_move_of_a_slab_atom_Å": 0.16, "wavenumbers_cm-1": "1281i 102 290 359 409 445 448 601 676 697 1264 1374 1485 3328 3420", "structure_Å": "N1 0.00 0.00 1.80; H2 -0.35 0.90 2.15; H3 0.19 -0.59 2.62; N4 1.93 0.73 0.25; H5 1.14 0.36 1.16; Mo(s) -1.09 -0.78 0.14; Mo(s) 0.85 0.02 -1.40; Mo(s) 3.74 0.56 -0.63; Mo(s) 1.81 2.55 -0.69"}}, "run_times": ["a search for a fragment's poses with the learned potential PET-MAD (69 atoms): 84 s on 16 vCPUs (AMD EPYC).", "a search for a step's saddles with the learned potential PET-MAD (71 atoms): 732 s on 16 vCPUs (AMD EPYC 9755).", "rev-vdW-DF2 search for a saddle and its ends in our DFT code, with the learned potential PET-MAD choosing the steps (71 atoms): 1,960 s on 16 vCPUs (AMD EPYC 9755).", "rev-vdW-DF2 relaxation of a slab in our DFT code (66 atoms): 29 s on 16 vCPUs (AMD EPYC).", "rev-vdW-DF2 single point on a slab in our DFT code, with a search for lower electronic states, 3 runs (66 to 71 atoms): 16 to 604 s each on 16 vCPUs (AMD EPYC, AMD EPYC 9755).", "r²SCAN+rVV10 single point on a slab in our DFT code, with a search for lower electronic states, 2 runs (66 to 71 atoms): 117 to 320 s each on 16 vCPUs (AMD EPYC, AMD EPYC 9755).", "optB88-vdW single point on a slab in our DFT code, with a search for lower electronic states, 2 runs (66 to 71 atoms): 36 to 115 s each on 16 vCPUs (AMD EPYC, AMD EPYC 9755).", "RPBE single point on a slab in our DFT code, with a search for lower electronic states, 2 runs (66 to 71 atoms): 34 to 118 s each on 16 vCPUs (AMD EPYC, AMD EPYC 9755).", "searches for saddles and their ends with a learned potential, and not DFT (71 atoms): 32 s on one shared H100.", "rev-vdW-DF2 force constants of an adsorbate by finite differences in our DFT code (71 atoms): 921 s on 16 vCPUs (AMD EPYC 9755)."]}